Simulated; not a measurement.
{"formula": "ZnIn2Te3S", "space_group": "P1", "property": "refractive index and optical absorption", "method": {"name": "r²SCAN+rVV10 by independent particles, moved to HSE06's gap, without excitons, local fields, phonons or spin–orbit coupling", "program": "dft", "known_error": "In our tests on 54 crystals with direct gaps over 1.2 eV, it missed the refractive index measured below the gap by 3% on average, while Abbe numbers were about a quarter too high, and absorption near the edge was often only half the measured."}, "notes": ["If p, d or f levels of Te form a band edge, spin–orbit coupling mixes them, which can shrink the spread between polarisations.", "The onsets share the error of HSE06's gap. In our tests on 150 semiconductors to which it gave 1 to 4 eV, HSE06 missed the measured gap by 0.3 eV on average, and was up to about 1 eV too narrow in ionic ones.", "The remaining notes are on the crystal's structure and ground state.", "The gap in r²SCAN+rVV10 is typically 20 to 30% too narrow, by our tests.", "With spin–orbit coupling a gap in r²SCAN+rVV10 is usually too narrow, so it needn't be nearer the real one than the gap without."], "caution": "Some of these results are doubtful; see the notes after them.", "values": {"refractive_index_at_long_wavelengths": 2.83, "electronic_permittivity": 7.99, "refractive_index_at_589_nm": 3.33, "refractive_index_at_589_nm_by_polarisation": {"at 53° from a": 3.16, "at 33° from c": 3.4, "at 31° from b": 3.42}, "birefringence_at_long_wavelengths": 0.138, "birefringence_at_589_nm": 0.261, "abbe_number": null, "onset_of_direct_absorption_at_1_per_μm_eV": 1.77, "onset_above_band_gap_eV": 0.07, "onset_of_direct_absorption_at_10_per_μm_eV": 2.5, "direct_absorption_at_589_nm_per_μm": 3.5, "efficiency_of_an_ideal_solar_cell_0.5_μm_thick_by_direct_absorption_percent": 25.8}, "structure": {"cell": {"a": 5.999, "b": 6.02, "c": 7.331, "alpha": 65.91, "beta": 65.92, "gamma": 89.04}, "sites": [["Zn", "1a", 0, 0, 0], ["In", "1a", 0.5282, 0.4681, 0.0057], ["In", "1a", 0.7731, 0.2366, 0.5255], ["Te", "1a", 0.1465, 0.055, 0.2764], ["Te", "1a", 0.3651, 0.8526, 0.7408], ["Te", "1a", 0.611, 0.6349, 0.2794], ["S", "1a", 0.9005, 0.3481, 0.7685]], "relaxed_in": "r²SCAN+rVV10", "starting_structure": "a calculated one from the Open Quantum Materials Database"}, "ground_state": {"method": "r²SCAN+rVV10", "program": "dft", "energy_above_hull_meV_per_atom": 42, "magnetic_order": "none"}, "notes_on_the_results": {"notes": ["Every transition is moved up by 0.39 eV, which makes the least direct gap 1.70 eV, as in HSE06. That is also its band gap.", "The transition across r²SCAN+rVV10's least direct gap, at Γ, is allowed: its Kane energy 2|p|²/m is 2.76 eV, as a mean over polarisations. Another strong transition lies only 0.04 eV higher, and isn't counted.", "Some polarisation reaches 1 per μm at 1.73 eV, and at 2.14 eV all of them do, a spread of 0.41 eV. The first polarisation lies at 40° from b and the last at 50° from b, 90° apart.", "Up to 9 eV, the mean ε₂, smoothed, has a peak of 12 at 5.1 eV.", "Light of 589 nm lies above the direct gap, so the index there is the real part of a complex one, which we haven't tested and which can change fast with the wavelength. The mean index rises by 0.4375 from 656 to 486 nm, for an Abbe number of 5.3, which doesn't count, since the crystal absorbs at or near those wavelengths.", "Sunlight (AM1.5G) offers 22.4 mA/cm² above the band gap of 1.70 eV, of which a film 500 nm thick on a mirror, with no reflection at its front, absorbs 20.0. With only the radiative loss of a perfect absorber with that gap, a film's efficiency would be 25.8%.", "Spin–orbit coupling, which is left out, narrows the least direct gap by 0.22 eV, and may move the onsets by as much. The absorption at 589 nm could then be much stronger."]}, "run_times": {"this_property": ["HSE06 single point with band energies (7 atoms, 100 k-points, bands at 5 k-points): 54 s on 16 vCPUs (AMD EPYC).", "r²SCAN+rVV10 single point with independent-particle optics, 2 runs (7 atoms, 96 k-points): 44 s (1 k-point for the optics, 12 empty bands) and 11 min (39 empty bands) on 4 vCPUs (AMD EPYC).", "Together these used 63 vCPU-minutes."]}}